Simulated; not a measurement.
{"formula": "V2O5", "space_group": "P2_1/m", "property": "point defect", "of": {"defect": "Mo on V's site", "site": ["V", "2e", 0.742, 0.25, 0.2181]}, "method": {"name": "HSE06 supercell at one k-point, with the atoms held where r²SCAN+rVV10 left them after a search in PBEsol, and corrected for its size", "program": "VASP 6.6.1, with our DFT code for the band gap and the permittivities, and pydefect 0.10.1 for the correction", "known_error": "Twenty donors' levels were 0.13 eV from measured ones on average, but the eight deeper than 0.1 eV were 0.3 off and the worst 1.2."}, "notes": ["Only the nearest neighbours are listed, so longer bonds may be left out.", "In such a compound of V, HSE06's gap may be too wide as well as too narrow, and the levels' depths err with it.", "The remaining notes are on the crystal's structure and ground state.", "The measured crystal that matches it was made under high pressure, and may be only metastable at normal pressure.", "A real form can lie above another if it is made at high pressure or temperature. DFT can also misrank two forms, as r²SCAN puts rutile above anatase, and hcp Co above bcc.", "The gap in r²SCAN+rVV10 is typically 20 to 30% too narrow, by our tests."], "caution": "Some of these results are doubtful; see the notes after them.", "values": {"host_band_gap_eV": 2.89, "stable_charges": [1, 0], "further_charges_may_be_stable": true, "transition_levels": [{"charges": "+1/0", "above_valence_band_eV": 2.42, "below_conduction_band_eV": 0.47}]}, "structure": {"cell": {"a": 6.261, "b": 3.537, "c": 7.043, "beta": 90.46}, "sites": [["V", "2e", 0.1953, 0.25, 0.4002], ["V", "2e", 0.742, 0.25, 0.2181], ["O", "2e", 0.0369, 0.25, 0.1983], ["O", "2e", 0.261, 0.25, 0.6958], ["O", "2e", 0.4397, 0.25, 0.3242], ["O", "2e", 0.6765, 0.25, 0.0038], ["O", "2e", 0.8542, 0.25, 0.5325]], "relaxed_in": "r²SCAN+rVV10", "starting_structure": "a measured one from the Crystallography Open Database"}, "ground_state": {"method": "r²SCAN+rVV10", "program": "our DFT code", "energy_above_hull_meV_per_atom": 16, "magnetic_order": "none"}, "notes_on_the_results": {"notes": ["Charges from +1 to −1 were calculated, in a supercell of 84 atoms whose images lie 10.0 Å apart. There, at one mean-value k-point, away from Γ, VASP relaxed ten defect structures with PBEsol, and then, with r²SCAN+rVV10, the best at each charge that the defect held. A relaxation stops, often at its first step in the second functional, once it is predicted to gain under 4 meV more in the first or 8 meV in the second, and that gain is counted. One that runs out of steps may have up to 50 meV left. The size correction (after Kumagai and Oba) uses a static permittivity of 6 to 48 by axis. Of two sites it is on the one that is lowest at a charge of +1, by 0.15 eV in PBEsol. Its other charges were started only there, and on another site its levels may differ.", "VASP then ran HSE06 on three of the defect's structures and on the perfect cell, with the atoms held. Those are the states that were stable in r²SCAN or might become so, and the hybrid hasn't tested any other charge. The valence-band top is the perfect cell's highest level, moved by r²SCAN's step from its k-point to the true top, and the gap of 2.9 eV is HSE06's by our DFT code.", "As the Fermi level rises through the gap, the defect's charge goes from +1 to 0. (+1/0) lies 2.42 eV above the valence-band top and 0.47 eV below the conduction-band bottom. No negative state was found to be stable in the gap (but no starting structure put a second electron into the first one's distortion).", "Counting from the valence-band top, the study from r²SCAN+rVV10's energies, in the same gap, has (+1/0) at 2.66 eV. That study's energy at a charge of 0 isn't plain r²SCAN's, whose self-interaction tends to spread a carrier. The trapped electron's energy is taken from its orbital, as calculated in the same structure without that carrier. Not all of that study's levels are settled.", "At a charge of +1, it has 4 O at 1.65 to 1.90 Å, where V had 4 O at 1.56 to 1.87 Å. At a charge of 0, with one unpaired electron and 39% of the atoms' spin on one V, it has 4 O at 1.65 to 1.90 Å, where V had 4 O at 1.56 to 1.87 Å.", "At a charge of 0, HSE06 leaves a force of 0.8 eV/Å, net of any in the perfect cell, on an atom, so that state might gain up to some tenths of an eV by relaxing.", "Where Mo has a partly filled d or f shell, its levels are less sure, since its structures and spins are r²SCAN's, and a hybrid too can misplace such a shell. At a charge of −1 the extra electrons spread widely from each of the search's usual starting structures that settled in PBEsol, whose conduction band lies too low. So four distorted starting structures were relaxed again at a k-point where that band lies 0.33 eV higher. None gave a settled structure with those electrons localised in the gap. A DX centre isn't ruled out.", "The remaining notes are on the crystal's structure and ground state.", "The crystal lies 16 meV per atom above another structure of this formula, one from our own calculations in space group P4/n."]}, "run_times": {"this_property": ["Our DFT code, r²SCAN single point, 2 runs (14 atoms): 8 s (60 k-points) and 17 s (252 k-points) on 4 vCPUs.", "Our DFT code, r²SCAN single point with band energies (14 atoms, 60 k-points, bands at 137 k-points): 7 s on 16 vCPUs (AMD EPYC).", "Our DFT code, r²SCAN single point with band energies, 4 runs (14 atoms): from 6 s (60 k-points, bands at 10 k-points) to 11 s (108 k-points, bands at 4 k-points) on 4 vCPUs, summing to 37 s.", "Our DFT code, HSE06 single point with band energies (14 atoms, 72 k-points, bands at 6 k-points): 93 s on 16 vCPUs (AMD EPYC).", "Our DFT code, r²SCAN DFPT Γ-point phonons, permittivity and Born charges with their ground state (14 atoms, 96 k-points, further k-points of its own for the field's response): 23 s on 16 vCPUs (AMD EPYC).", "pydefect, finite-size charge corrections, 14 runs: 2 to 3 s each on 4 vCPUs, summing to 33 s.", "Its runs, timed or not, include those on the perfect crystal, and the semilocal search for the defect's structures."]}}